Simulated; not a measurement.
{"formula": "Sr2Pd4AgGa3", "space_group": "P-4m2", "property": "plasma frequency and Fermi velocity", "method": {"name": "r²SCAN", "program": "The DFT code and BoltzTraP2 26.3.1", "known_error": "In our tests on 28 metals, its plasma frequencies missed the measured ones by 13% in the median and were mostly too high, most of all in the magnets Fe and FeSn, at 1.7 and 2.6 times the measured."}, "notes": ["BoltzTraP2 interpolated the bands from 660 irreducible k-points. The sums over the Fermi surface are at 300 K, without spin–orbit coupling. The plasma frequency is Drude's, unscreened. All electrons are taken to have one mean free path λ, which isn't calculated. Correlations that make electrons heavier are left out."], "values": {"plasma_frequency_eV": 4.71, "rms_fermi_velocity_1e5_m_per_s": 6.08, "resistivity_times_mean_free_path_1e-16_ohm_m2": 14.1, "lowest_plasma_frequency_eV": 3.67, "highest_plasma_frequency_eV": 5.15, "resistivity_times_mean_free_path_along_best_axis_1e-16_ohm_m2": 11.7, "resistivity_times_mean_free_path_along_worst_axis_1e-16_ohm_m2": 23.3}, "structure": {"cell": {"a": 4.415, "c": 10.394}, "sites": [["Sr", "2g", 0, 0.5, 0.2489], ["Pd", "1a", 0, 0, 0], ["Pd", "1b", 0.5, 0.5, 0], ["Pd", "2g", 0, 0.5, 0.6437], ["Ag", "1c", 0.5, 0.5, 0.5], ["Ga", "1d", 0, 0, 0.5], ["Ga", "2g", 0, 0.5, 0.8823]], "relaxed_in": "r²SCAN", "starting_structure": "a calculated one from the Alexandria database"}, "ground_state": {"method": "r²SCAN", "program": "dft", "energy_above_hull_meV_per_atom": 63, "magnetic_order": "none"}, "notes_on_the_results": {"notes": ["The plasma frequency is 5.15 eV in the ab plane and 3.67 along c, with a root mean square of 4.71. On their own k-mesh, these sums have 0.46 states per eV and atom at the Fermi level.", "The resistivity times λ is 11.7 × 10⁻¹⁶ Ω m² in the ab plane and 23.3 along c, with a harmonic mean of 14.1."]}, "run_times": {"this_property": ["r²SCAN single point with band energies (10 atoms, 256 k-points, bands at 50 k-points): 32 s on 4 vCPUs (AMD EPYC).", "r²SCAN single point with band energies, 6 runs (10 atoms, 256 k-points): from 10 s (bands at 115 k-points) to 35 s (bands at 320 k-points) on 16 vCPUs (AMD EPYC), summing to 2.8 min.", "BoltzTraP2, band interpolation and Boltzmann transport, 4 runs (10 atoms, 9 bands): from 8 s (252 irreducible k-points) to 11 s (115 irreducible k-points) on 4 vCPUs (AMD EPYC), summing to 38 s.", "Together these used 49 vCPU-minutes."]}}